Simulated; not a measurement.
{"material": "amorphous Ta₅₉Bi₄₁ oxide", "nominal_atomic_percent": {"Bi": 13.27, "O": 67.64, "Ta": 19.09}, "how_its_cells_were_made": "The learned potential PET-MAD-S 1.6 cooled 6 melts of about 99 atoms (starting temperature 4200 to 4400 K) at 92 to 97 K/ps, with its pressure corrected to DFT's, to 45% of their starting temperature, and then to 300 K in a few ps. VASP, in r²SCAN+rVV10 without spin, then relaxed each glass's atoms and volume at 0 K. Springs kept the hot anions from pairing. So fast a quench leaves more disorder than a real glass has, and the composition may really crystallise or unmix.", "cell": "Number 6 of 6. One cell's values scatter about the glass's.", "atoms_in_the_cell": {"Bi": 14, "O": 66, "Ta": 18}, "structure": {"method": "A learned potential's quench, last relaxed in r²SCAN+rVV10 by our DFT code.", "cubic_cell_side_angstrom": 11.181, "positions_angstrom": {"Bi": [[7.07, 8.67, 1.67], [6.72, 5.28, 0.52], [1.8, 1.83, 4.04], [11.1, 10.29, 6.77], [4.24, 4.48, 8.04], [1.25, 6.62, 4.95], [0.47, 5.36, 9.66], [5.18, 7.36, 5.82], [3.79, 10.86, 7.04], [5.87, 0.71, 3.14], [4.61, 10.79, 0.02], [9.51, 8.2, 10.12], [8.41, 4.47, 4.91], [3.69, 6.7, 1.83]], "O": [[10.38, 1.01, 11.15], [5.99, 6.32, 9.98], [9.48, 5.91, 9.33], [8.48, 2.42, 1.21], [4.35, 6.61, 7.75], [6.21, 2.78, 5.1], [1.87, 9.75, 7.72], [9.35, 10.1, 4.91], [7.67, 11.14, 7.6], [8.04, 0.28, 2.93], [8.91, 7.77, 3.25], [0.02, 8.3, 5.25], [1.71, 0.43, 0.5], [11.04, 6.54, 0.32], [2.79, 9.21, 1.63], [3.5, 3.53, 3.11], [1.65, 10.73, 3.13], [5.51, 0.56, 9.54], [6.61, 5.41, 4.39], [1.02, 3.26, 5.58], [10.82, 1.32, 7.41], [2.13, 4.22, 8.1], [9.37, 8.64, 7.16], [5.89, 3.42, 2.52], [10.81, 3.68, 0.09], [5.68, 8.85, 11.02], [9.26, 5.07, 2.25], [9.81, 2.56, 3.56], [2.39, 7.96, 3.8], [7.47, 3.97, 9.83], [4.12, 1.23, 1.77], [0.33, 6.13, 3.15], [5.62, 2.73, 11.05], [4.15, 5.95, 3.8], [3.85, 9.5, 9.23], [3.19, 0.13, 4.94], [6.55, 0.09, 1.08], [2.69, 3.05, 0.14], [10.63, 4.0, 8.0], [7.6, 8.53, 9.19], [0.63, 2.06, 9.45], [5.8, 6.95, 1.8], [10.34, 0.08, 2.24], [3.34, 7.29, 10.1], [0.2, 0.64, 4.9], [7.36, 8.36, 5.7], [5.71, 8.68, 7.63], [1.07, 9.27, 10.69], [7.77, 4.76, 6.99], [9.51, 6.23, 5.43], [4.46, 4.98, 0.75], [10.19, 10.48, 8.93], [8.8, 9.8, 0.4], [4.93, 9.84, 3.07], [8.59, 1.48, 5.49], [5.92, 0.12, 5.65], [0.63, 2.58, 2.04], [6.07, 2.39, 7.86], [4.25, 4.37, 5.95], [11.04, 8.64, 1.89], [0.9, 7.28, 8.62], [8.46, 7.21, 0.69], [8.62, 2.34, 8.41], [2.47, 1.52, 7.26], [3.82, 9.01, 5.61], [8.16, 0.87, 10.26]], "Ta": [[1.11, 10.01, 1.44], [3.19, 9.7, 3.79], [9.68, 0.61, 4.07], [9.93, 3.37, 1.83], [9.25, 8.06, 5.1], [6.72, 2.0, 9.65], [10.24, 6.89, 1.95], [5.12, 7.86, 9.41], [8.7, 0.37, 1.02], [1.08, 2.73, 7.35], [8.77, 4.36, 8.47], [6.92, 1.47, 6.34], [1.06, 2.16, 0.17], [2.06, 8.58, 9.3], [10.0, 1.1, 9.21], [7.59, 9.29, 7.47], [4.32, 3.09, 1.34], [5.05, 4.25, 4.21]]}}, "density": {"method": "The volume that VASP's r²SCAN+rVV10 gave after the learned potential's quench.", "known_error": "It was 4% from the measured density (root mean square) in 45 oxide glasses and dense films.", "g_per_cm3": 8.6}, "thermal_conductivity": {"method": "Calculated by the harmonic theory of Allen and Feldman, in r²SCAN+rVV10 without spin, by our plane-wave PAW DFT code. That relaxed the cell's atoms again at its volume, to 0.003 eV/Å, and found its force constants by perturbation theory, at 500 eV and Γ. They were interpolated to 4×4×4 wavevectors, with the long-ranged forces of the Born charges. A mode's diffusivity sums its couplings to the others by the heat flux, and we gave that sum's delta function a Gaussian's standard deviation of 1 meV, which is four spacings of the lower half of the modes. The modes have Bose–Einstein statistics, and the structure is frozen at every temperature. Anharmonicity, the long free paths of sound waves, any electrons' heat and a film's interfaces are left out.", "known_error": "It usually reads low, and it failed its check on films. For about 55 bulk oxide glasses at room temperature, it gave a median 0.8 of the measured value, and 0.65 to 1.1 for eight in ten. About a quarter of those were measured as diffusivities, which we multiplied by our own heat capacities. For 19 oxide and nitride films the median was 0.8 too, but that range was 0.5 to 1.6, and it predicted the changes between one laboratory's films no better than assuming none. In–Zn and In–Ga–Zn oxides read 0.45 to 0.75, and no oxide of Hf or Zr could be checked. Other temperatures are nearly unchecked, and the cold values can be much lower still, as Si₃N₄'s was at 100 K.", "cautions": ["Some of these results are doubtful; see the notes after them."], "at_300_k_w_per_m_k": 0.662, "along_x_y_and_z_at_300_k_w_per_m_k": [0.597, 0.693, 0.698], "by_temperature_w_per_m_k": {"100 K": 0.338, "150 K": 0.456, "200 K": 0.547, "250 K": 0.614, "300 K": 0.662, "400 K": 0.724, "500 K": 0.759, "600 K": 0.78}, "notes_on_the_results": {"cautions": ["In this cell, some interpolated modes away from Γ are imaginary, and are left out."]}}, "dielectric_response": {"method": "Perturbation theory in r²SCAN+rVV10 by our DFT code, on a shifted 2×2×2 mesh, with the ions' part from the harmonic modes at Γ. One soft mode can dominate that part in a cell.", "known_error": "These weren't themselves checked against measurements. In 356 oxide cells both constants were a median 2% above those of a method in VASP, whose static constant erred by about 25% against measured oxides. That one was 1.6 to 1.8 times too high for five of nine films with much La or Zr, and only 0.4 to 0.6 of the four highest measured constants, those of Nb₂O₅, SrTa₂O₆, LaLuO₃ and a bismuth borate.", "electronic_dielectric_constant": 4.93, "static_dielectric_constant": 28.9, "mean_born_charges_e": {"Bi": 4.47, "O": -2.62, "Ta": 6.12}}, "run_times": ["r²SCAN+rVV10 relaxation, perturbation theory with a field and Allen–Feldman sums in our DFT code (98 atoms): 677 s on 16 vCPUs (AMD EPYC)."]}